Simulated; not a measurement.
{"formula": "Ba2InAsS5", "space_group": "Cmc2_1", "property": "large polarons", "method": {"name": "r²SCAN+rVV10, by Fröhlich's model and Feynman's solution of it, from the band masses, the Born charges and the vibrations at Γ, with the response to a field in r²SCAN", "program": "dft", "known_error": "In our tests on six simple semiconductors and halides, the electrons' coupling lay within 20% of the value that follows from measurements in five (listed by Devreese, arXiv:cond-mat/0004497) and was half of it in CuCl (whose measured phonon we took from memory), and holes, edges of d or f bands and compounds of Pb, Bi or Po weren't tested."}, "notes": ["The remaining notes are on the crystal's structure and ground state.", "The gap in r²SCAN+rVV10 is typically 20 to 30% too narrow, by our tests."], "caution": "Some of these results are doubtful; see the notes after them.", "structure": {"cell": {"a": 4.073, "b": 18.028, "c": 12.615}, "sites": [["Ba", "4a", 0, 0.114, 0], ["Ba", "4a", 0, 0.1327, 0.3904], ["As", "4a", 0, 0.2243, 0.6716], ["In", "4a", 0, 0.4357, 0.2366], ["S", "4a", 0, 0.0431, 0.6294], ["S", "4a", 0, 0.2836, 0.0458], ["S", "4a", 0, 0.3082, 0.3194], ["S", "4a", 0, 0.3475, 0.6921], ["S", "4a", 0, 0.4974, 0.905]], "relaxed_in": "r²SCAN+rVV10", "starting_structure": "a guess, made by putting other elements into a known structure and scaling its cell"}, "values": {"electron_frohlich_coupling": null, "electron_polaron_binding_meV": null, "electron_polaron_mass_m_e": null, "hole_frohlich_coupling": null, "hole_polaron_binding_meV": null, "hole_polaron_mass_m_e": null, "mean_longitudinal_polar_phonon_meV": null}, "ground_state": {"method": "r²SCAN+rVV10", "program": "dft", "energy_above_hull_meV_per_atom": 50, "magnetic_order": "none"}, "notes_on_the_results": {"notes": ["A vibration at Γ is imaginary, at 151i cm⁻¹, so the crystal would distort. That vibration's kinetic energy is 56% As and 44% S. The model can't be solved with that vibration. ε∞, which doesn't depend on the vibrations, is 6.60."]}, "run_times": {"this_property": ["r²SCAN+rVV10 finite-difference Γ-point phonons with their ground state (18 atoms, 40 k-points): 6.2 min on 16 vCPUs (Intel Xeon).", "r²SCAN DFPT permittivity and Born charges with their ground state (18 atoms, 40 k-points, further k-points of its own for the field's response): 66 s on 16 vCPUs (Intel Xeon).", "r²SCAN+rVV10 single point with band energies, 2 runs (18 atoms, 20 k-points): 16 s (bands at 56 k-points) and 72 s (bands at 197 k-points) on 16 vCPUs (Intel Xeon).", "r²SCAN+rVV10 single point with band energies (18 atoms, 20 k-points, bands at 1 k-point): 22 s on 4 vCPUs (Intel Xeon).", "Together these used 2.4 vCPU-hours."]}}